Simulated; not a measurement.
{"formula": "Ni5Pt2Cu2", "space_group": "C2/m", "property": "magnetic ground state among collinear orders", "method": {"name": "r²SCAN", "program": "dft", "known_error": "On metals of V to Ni other than oxides and halides in our tests, it told rightly whether a magnet has a net moment or is an antiferromagnet in 82 of 96, made strong magnets' net moments 14% too large on average, and gave moments to 13 of 22 that have no magnetic order. Its competing phases and elements may have used any of our builds. Put on one zero, their energies agreed within 0.13 meV per atom in nine of ten, but about one magnetic run in fifty ended in another state."}, "notes": ["The moments are spins alone, and a site's is that within a sphere whose radius is about 0.4 of its atom's shortest bond.", "A label such as Ni1 counts that element's sites, in the structure's order.", "The values with spin–orbit coupling rest on a further run, with no atom moved and the spins started along c. All the others leave it out.", "Moments that are too large can reverse the polarisation's sign, as they do in iron.", "In our tests r²SCAN made most magnetic metals' net moments too large, a few by over half. A weak moment can be several times too large, and even a large one may not be real."], "caution": "Some of these results are doubtful; see the notes after them.", "values": {"magnetic_order": "ferromagnetic", "kind_of_order_is_decided_in_this_method": true, "net_moment_μB_per_formula_unit": 4.28, "magnetisation_T": 0.46, "site_moments_μB": {"Ni1": 0.77, "Ni2": 0.83, "Ni3": 0.8, "Pt": 0.27, "Cu": 0.03}, "spin_polarisation_at_fermi_level_percent": -67, "with_spin_orbit": {"sizes_of_spin_moments_μB": {"Ni": 0.78, "Pt": 0.26}, "net_spin_moment_μB_per_formula_unit": 4.11}, "without_it_on_the_same_k_points": {"sizes_of_spin_moments_μB": {"Ni": 0.79, "Pt": 0.26}, "net_spin_moment_μB_per_formula_unit": 4.17}, "list_of_orders": [{"order": "parallel spins", "energy_meV_per_magnetic_atom": 0}, {"order": "spins opposed in none of the Ni1–Ni2 pairs at 2.50 Å, none of the Ni2–Ni3 pairs at 2.51 Å, none at 2.53 Å, all of the Ni2–Ni2 pairs at 2.69 Å and all of the Ni2–Ni3 pairs at 3.73 Å", "energy_meV_per_magnetic_atom": 23}, {"order": "spins opposed in none of the Ni1–Ni2 pairs at 2.50 Å, none of the Ni2–Ni3 pairs at 2.51 Å, all at 2.53 Å, all of the Ni2–Ni2 pairs at 2.69 Å and all of the Ni2–Ni3 pairs at 3.73 Å", "energy_meV_per_magnetic_atom": 42}, {"order": "spins opposed in all of the Ni1–Ni2 pairs at 2.50 Å, half of the Ni2–Ni3 pairs at 2.51 Å, all at 2.53 Å, half of the Ni2–Ni2 pairs at 2.69 Å and none of the Ni2–Ni3 pairs at 3.73 Å (0.5 μB on Ni)", "energy_meV_per_magnetic_atom": 81}]}, "structure": {"cell": {"a": 10.861, "b": 3.619, "c": 5.745, "beta": 107.93}, "sites": [["Ni", "2a", 0, 0, 0], ["Ni", "4i", 0.2179, 0, 0.3177], ["Ni", "4i", 0.3354, 0, 1.0001], ["Pt", "4i", 0.1168, 0, 0.6717], ["Cu", "4i", 0.4411, 0, 0.6749]], "relaxed_in": "r²SCAN", "starting_structure": "a calculated one from the Alexandria database"}, "ground_state": {"method": "r²SCAN", "program": "dft", "energy_above_hull_meV_per_atom": 55}, "notes_on_the_results": {"notes": ["By their coarse meshes of k-points, the list's energies can be several meV off.", "The polarisation is averaged over about 0.1 eV, and is negative since it favours the minority spin.", "This is the lowest state found from 26 collinear starts. The list's distances and energies, per Ni, are from rougher runs with fewer k-points, on the structure relaxed from parallel spins. With the two compared states relaxed and with the full k-points, the best other state lies 21 meV per Ni higher. The list leaves out further states, from +44 up."]}}